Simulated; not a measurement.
{"guest": "In", "face": "Cu(110)", "about": "In in place of Cu, from the face inwards. That bears on whether it gathers at the face of a growing film of Cu, or is buried in it.", "method": "Plane-wave PAW DFT in VASP 6.6.1, with its usual datasets at 450 eV. rev-vdW-DF2 made the structures, from the proposals of the learned potential PET-MAD. RPBE, BEEF-vdW and r²SCAN+rVV10 are single points on those, with all lengths scaled to each one's own lattice. The face is an ideal one, in a small cell with no other defect, and energies are electronic unless they say otherwise. The slab is Cu54, 10.1 Å thick with its lowest 18 atoms held, in a cell of 0.55 nm² by 23.7 Å. Its k-mesh is 3×3 for structures and 7×7 for energies, which are extrapolated from a Gaussian smearing of 0.2 eV, and have a dipole correction. The slab's runs have no spin, and each state was tested for a magnet from one start in rev-vdW-DF2. Against rev-vdW-DF2's, lengths are +2.0% in RPBE, +1.6% in BEEF-vdW, -1.0% in r²SCAN+rVV10. The guest is counted from InH3 less 3/2 H2, in the gas, and the atom that it replaces from solid Cu.", "search": "One Cu atom was replaced in each of 4 of its planes. At each site, PET-MAD relaxed 32 starts up to 1.5 Å off the site, and DFT the lowest one or two that stayed within 2.4 Å of it and left the other atoms on theirs. Any structure in which whole planes of the film had slid was set aside, even if lower, since these values are for the unfaulted film. The guest may be lower between the atoms, on top of the face, or where a neighbour has filled the site, none of which is sought here, and nor is any barrier.", "known_errors": ["Our check against measurements, mostly quoted ones, had only lone atoms in pure metals, with no halogen and only two on a lattice site. It added the interstitials' zero-point energies. For the deepest H's energy against the enthalpy of solution in the bulk, in 14 cases (H), rev-vdW-DF2 was off by a mean 0.11 eV (24% of their mean size), and by 21% in the changes between them, which met our mark. The first figure is 42% in RPBE, 52% in BEEF-vdW and 23% in r²SCAN+rVV10. For the face's state against the deepest, beside the enthalpy of segregation, in 15 cases (C, S, Si and H), rev-vdW-DF2 was off by a mean 0.29 eV (23% of their mean size), and by 56% in the changes between them, which missed our mark. The first figure is 25% in RPBE, 25% in BEEF-vdW and 30% in r²SCAN+rVV10. Those on a lattice site were off by 0.70 eV (50%) and 0.75 eV (79%), against measurements that we had marked beforehand as weak.", "In random samples, the differences between a case's states and tops moved by a mean 0.01 eV (1% of their mean size) and at most 0.10 eV, in 174 cases, with two more k-points each way in rev-vdW-DF2. Lone atoms' formation energies then moved by a mean 0.01 eV (1% of their mean size) and at most 0.14 eV, in 171 cases. The Bader charges' grid wasn't tested.", "Our DFT code, a second code with its own datasets, differed on the energies between states and tops by a mean 0.02 eV (1% of their mean size) and at most 0.14 eV, in 122 cases, and in r²SCAN+rVV10 by a mean 0.02 eV (1% of their mean size) and at most 0.15 eV, in 122 cases. It didn't repeat the formation energies.", "On lattice sites, a larger slab moved those differences in rev-vdW-DF2 by a mean 0.11 eV (13% of their mean size) and at most 0.53 eV, in 18 cases, and the formation energies by a mean 0.09 eV (5% of their mean size) and at most 0.59 eV, in 20 cases.", "Between the atoms, a larger slab moved those differences in rev-vdW-DF2 by a mean 0.08 eV (4% of their mean size) and at most 0.37 eV, in 9 cases, and the formation energies by a mean 0.05 eV (4% of their mean size) and at most 0.20 eV, in 9 cases.", "With three times the starts, on the same potential, 1 of 119 states and 1 of 15 tops were new or over 0.05 eV lower."], "sites": [{"site_under_the_outermost_atoms_Å": 0.0, "the_guest_lies": "in the site", "formation_energy_eV": {"rev-vdW-DF2": -2.93, "RPBE": -2.39, "BEEF-vdW": -2.71, "r²SCAN+rVV10": -2.99, "range": "0.60 eV, 22% of their mean size", "signs": "agree"}, "energy_over_that_at_3.7_Å_eV": {"rev-vdW-DF2": -1.22, "RPBE": -1.06, "BEEF-vdW": -1.08, "r²SCAN+rVV10": -1.31, "range": "0.25 eV, 21% of their mean size", "signs": "agree"}, "in_rev-vdW-DF2": {"move_off_the_site_Å": 0.59, "height_over_the_clean_face's_outermost_atoms_Å": 0.59, "nearest_neighbours_Å": {"Cu": [2.65, 2.65, 2.81, 2.82, 2.82, 2.82, 3.04]}, "bader_charge_e": 0.3, "largest_move_of_a_film_atom_Å": 0.05, "it_and_its_neighbours_Å": "In 0.00 0.00 0.59; Cu -0.86 2.44 0.02; Cu 0.86 -2.44 0.02; Cu 1.27 1.80 -1.15; Cu 2.12 -0.61 -1.15; Cu -1.27 -1.81 -1.15; Cu -2.13 0.61 -1.15; Cu 0.00 0.00 -2.45"}}, {"site_under_the_outermost_atoms_Å": 1.2, "the_guest_lies": "in the site", "formation_energy_eV": {"rev-vdW-DF2": -2.19, "RPBE": -1.74, "BEEF-vdW": -2.04, "r²SCAN+rVV10": -2.21, "range": "0.47 eV, 23% of their mean size", "signs": "agree"}, "energy_over_that_at_3.7_Å_eV": {"rev-vdW-DF2": -0.48, "RPBE": -0.41, "BEEF-vdW": -0.4, "r²SCAN+rVV10": -0.53, "range": "0.13 eV, 29% of their mean size", "signs": "agree"}, "in_rev-vdW-DF2": {"move_off_the_site_Å": 0.69, "height_over_the_clean_face's_outermost_atoms_Å": -0.47, "nearest_neighbours_Å": {"Cu": [2.6, 2.6, 2.62, 2.62, 2.64, 2.64, 2.92, 2.93, 2.93, 2.93]}, "bader_charge_e": 0.35, "largest_move_of_a_film_atom_Å": 0.41, "it_and_its_neighbours_Å": "In 0.00 0.00 -0.47; Cu -1.57 -1.97 0.15; Cu 1.57 1.97 0.15; Cu 2.49 -0.52 0.15; Cu -2.49 0.52 0.15; Cu 0.86 -2.43 -1.01; Cu -0.87 2.44 -1.01; Cu 2.07 -0.62 -2.44; Cu 1.21 1.79 -2.44; Cu -1.22 -1.79 -2.44; Cu -2.08 0.63 -2.44"}}, {"site_under_the_outermost_atoms_Å": 2.5, "the_guest_lies": "in the site", "formation_energy_eV": {"rev-vdW-DF2": -1.69, "RPBE": -1.31, "BEEF-vdW": -1.61, "r²SCAN+rVV10": -1.66, "range": "0.38 eV, 24% of their mean size", "signs": "agree"}, "energy_over_that_at_3.7_Å_eV": {"rev-vdW-DF2": 0.02, "RPBE": 0.02, "BEEF-vdW": 0.03, "r²SCAN+rVV10": 0.02, "range": "0.01 eV, of values near zero", "signs": "too near zero to tell"}, "in_rev-vdW-DF2": {"move_off_the_site_Å": 0.06, "height_over_the_clean_face's_outermost_atoms_Å": -2.41, "nearest_neighbours_Å": {"Cu": [2.61, 2.61, 2.62, 2.63, 2.63, 2.64, 2.64, 2.65, 2.65, 2.66, 2.66, 2.66]}, "bader_charge_e": 0.4, "largest_move_of_a_film_atom_Å": 0.2, "it_and_its_neighbours_Å": "In 0.00 0.00 -2.41; Cu 0.87 -2.46 -2.43; Cu -0.87 2.46 -2.43; Cu 0.00 0.00 0.20; Cu 1.31 1.86 -3.74; Cu -1.32 -1.86 -3.74; Cu 2.20 -0.62 -3.74; Cu -2.20 0.62 -3.74; Cu -1.30 -1.84 -1.02; Cu 1.30 1.84 -1.01; Cu 0.00 0.00 -5.07; Cu -2.18 0.61 -1.01; Cu 2.18 -0.61 -1.01"}}, {"site_under_the_outermost_atoms_Å": 3.7, "the_guest_lies": "in the site", "formation_energy_eV": {"rev-vdW-DF2": -1.71, "RPBE": -1.33, "BEEF-vdW": -1.63, "r²SCAN+rVV10": -1.68, "range": "0.38 eV, 24% of their mean size", "signs": "agree"}, "in_rev-vdW-DF2": {"move_off_the_site_Å": 0.09, "height_over_the_clean_face's_outermost_atoms_Å": -3.65, "nearest_neighbours_Å": {"Cu": [2.61, 2.61, 2.63, 2.63, 2.64, 2.64, 2.65, 2.65, 2.66, 2.66, 2.68, 2.7]}, "bader_charge_e": 0.37, "largest_move_of_a_film_atom_Å": 0.2, "it_and_its_neighbours_Å": "In 0.00 0.00 -3.65; Cu -0.87 2.46 -3.69; Cu 0.87 -2.46 -3.69; Cu 1.33 1.86 -2.35; Cu -1.32 -1.86 -2.35; Cu -2.21 0.61 -2.35; Cu 2.21 -0.61 -2.35; Cu -1.31 -1.85 -5.02; Cu 1.31 1.85 -5.02; Cu 2.19 -0.61 -5.02; Cu -2.19 0.61 -5.02; Cu 0.00 0.00 -6.33; Cu 0.00 0.00 -0.96"}}], "run_times": ["rev-vdW-DF2 single points on a crystal at several volumes in VASP (1 atoms): 406 s on 16 vCPUs (AMD EPYC).", "RPBE single points on a crystal at several volumes in VASP (1 atoms): 24 s on 16 vCPUs (AMD EPYC).", "BEEF-vdW single points on a crystal at several volumes in VASP (1 atoms): 333 s on 16 vCPUs (AMD EPYC).", "r²SCAN+rVV10 single points on a crystal at several volumes in VASP (1 atoms): 81 s on 16 vCPUs (AMD EPYC).", "a search with the learned potential PET-MAD, 5 runs (54 atoms): 35 to 82 s each on 16 vCPUs (AMD EPYC, Intel Xeon).", "rev-vdW-DF2 relaxation of a slab in VASP, with the learned potential PET-MAD choosing the steps, 7 runs (54 atoms): 456 to 1,406 s each on 16 vCPUs (AMD EPYC, Intel Xeon).", "rev-vdW-DF2 single point on a slab in VASP, with Bader's charges by critic2, 5 runs (54 atoms): 1,100 to 1,463 s each on 16 vCPUs (AMD EPYC, Intel Xeon).", "RPBE, BEEF-vdW and r²SCAN+rVV10 single points on a slab in VASP, 5 runs (54 atoms): 4,553 to 7,485 s each on 16 vCPUs (AMD EPYC, Intel Xeon).", "rev-vdW-DF2 test for spin in VASP, 5 runs (54 atoms): 944 to 4,537 s each on 16 vCPUs (AMD EPYC, Intel Xeon).", "rev-vdW-DF2 relaxation of a molecule, and its single points in four functionals, in VASP, 2 runs (2 to 4 atoms): 132 to 344 s each on 16 vCPUs (AMD EPYC)."]}